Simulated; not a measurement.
{"material": "amorphous SiO₂/largely crystalline HfO₂ with an oxide layer of 50% Sc and 50% W", "family": "dipole layers between amorphous silica and largely crystalline hafnia", "design": {"dopant": "W", "codopant": "Sc", "share": 50}, "added_cations_1e14_per_cm2": {"Sc": 3.63, "W": 3.63}, "method": "Learned potentials made this structure. NEP89 quenched the two films, and PET-MAD relaxed them, and then, with every mass set to 25 u, melted the middle of the stack at 5000 K, held it at 3200 K for 4.5 ps, cooled it to 1400 K in 9 ps and then to 100 K, and relaxed it. r²SCAN at 500 eV (PAW, Γ point, dipole correction) then relaxed it for up to 12 steps, towards 0.12 eV/Å. Atoms tagged 0 stayed where the potentials put them, and those tagged 2 moved as one body. The undoped stacks' and crystalline oxides' values were calculated beforehand in the DFT code, with the same PAW files. A threshold shift is the vacuum step of a blank, which is the same stack with a layer of HfO₂, less this stack's.", "check_against_measurements": "This method missed its check: for six elements, differences between mean shifts were 0.32 V off, where 0.25 was allowed and predicting no change gives 0.44. That supports a large change's direction, and not its size. The other quantities are unchecked. Measured with Sc alone, in other stacks: −0.05 V for a whole film of its oxide, with fixed charge taken out (Adachi et al., ECS Transactions 11(4), 157, 2007). No measured shift was compared for W.", "limits": "There is no silicon channel, gate metal or fixed charge, and the layer was put at the interface by hand. The potentials have no explicit long-range electrostatics. PET-MAD's energies favour large dipoles more than r²SCAN's do, so it probably exaggerates differences between layers. The slab's free faces can set its gap. The melt's height is fixed by an assumed volume for each oxide, which the added thickness mostly repeats.", "note": "This is one small glass. Its step scatters from glass to glass by 0.6 to 1.2 V, depending on the layer, so only the mean of many is a prediction. A state's shares are as the DFT code divides it among the atoms, and another division would give other shares.", "zero_of_the_shifts": "The blank only adds HfO₂ to HfO₂, which should shift nothing, yet its vacuum step lies 0.26 ± 0.05 V from that of the stack with no layer, for an unknown cause. So the zero of these shifts is unsure by about that much, and those from the blank were mostly more negative than the measured ones. This layer's mean shift is negative from the blank and positive from the stack with no layer, so the calculation doesn't show which way it moves a threshold.", "threshold_shift_of_all_cells_V": {"mean": -0.121, "standard_error": 0.074, "cells": 128, "mean_from_the_stack_with_no_layer": 0.144}, "r2SCAN": {"vacuum_step_hafnia_less_silica_eV": -1.879, "slab_gap_eV": 3.633, "highest_filled_state_shares": {"O": 0.95, "Si": 0.03, "Hf": 0.01, "Sc": 0.01, "W": 0.0}, "lowest_empty_state_shares": {"O": 0.37, "Si": 0.0, "Hf": 0.07, "Sc": 0.02, "W": 0.54}, "threshold_shift_V": 0.287, "largest_force_left_eV_per_angstrom": 0.036, "dopants": {"Sc": {"effective_coordination_number": 5.01, "oxygen_bond_angstrom": 2.08, "share_of_its_oxygens_on_Si": 0.18, "share_of_its_oxygens_on_Hf": 0.55}, "W": {"effective_coordination_number": 4.55, "oxygen_bond_angstrom": 1.834, "share_of_its_oxygens_on_Si": 0.05, "share_of_its_oxygens_on_Hf": 0.6}}, "Si_O_Si_bridges": 46, "oxygens_on_one_Si": 4, "O_O_bonds": 0}, "structure_from_the_learned_potentials": {"cell_angstrom": [10.5, 10.5, 30.0], "elements": "O O O Si O O Si O O Si Si Si O O Si Si O Si O Si O Si Si Si O O Si O Si O O O Si Si O O Si O O Si O O Si O O O O O O O O O O Si O Si Si O O Si O O O O O O O O Si O O O O O O O Hf Hf Hf Hf Hf Hf O Hf O Hf O O O O Hf O Hf O O O Hf O O Hf O O O O O O Hf Hf O O O O Hf Hf O O O O O O O O O O Hf O O O O O Hf Hf Hf Hf O Hf O Hf O O O O O Hf O O O O Sc O O O Sc O O O O W W W O O O O O W O O Sc Sc", "tags": "10010000100000111011110111110010001010000100001011110011000110000111010121122221211111121222112222112211111121212121211121222121221122221212122111111111111111111111111111", "positions_angstrom": [[1.212, 10.362, 12.774], [1.394, 6.51, 7.556], [8.62, 4.161, 5.299], [0.598, 6.63, 11.096], [8.257, 10.079, 8.838], [5.277, 7.773, 5.77], [3.845, 8.242, 6.338], [9.301, 0.424, 6.737], [5.039, 8.369, 10.279], [4.896, 7.31, 9.049], [1.675, 0.043, 8.924], [8.517, 4.153, 8.427], [9.757, 8.275, 7.47], [2.667, 0.768, 7.887], [8.252, 9.51, 10.381], [6.906, 1.656, 11.188], [5.56, 2.133, 12.109], [6.628, 7.547, 6.624], [4.276, 5.948, 9.719], [2.569, 0.187, 11.974], [4.003, 2.267, 10.008], [6.684, 6.882, 13.346], [4.367, 3.67, 6.341], [4.626, 8.329, 11.864], [9.692, 9.764, 11.099], [9.717, 6.047, 11.713], [8.303, 6.274, 10.902], [1.033, 7.974, 11.866], [2.022, 5.938, 6.173], [6.277, 7.185, 8.191], [8.032, 7.866, 10.458], [3.202, 4.806, 6.207], [3.911, 0.792, 6.877], [8.727, 9.536, 7.388], [6.544, 2.34, 9.729], [3.847, 7.892, 7.942], [0.109, 9.245, 12.356], [3.892, 2.138, 5.919], [4.679, 3.568, 7.931], [0.535, 7.675, 8.276], [0.061, 2.708, 6.467], [7.994, 2.27, 12.195], [7.195, 4.681, 5.969], [7.486, 8.92, 6.556], [1.434, 8.998, 8.52], [0.747, 5.16, 5.457], [7.763, 7.128, 14.499], [3.81, 9.864, 6.096], [0.048, 7.021, 9.632], [7.131, 0.033, 11.034], [5.932, 8.228, 12.824], [2.999, 1.71, 12.343], [7.202, 4.192, 7.507], [10.064, 4.243, 6.118], [7.156, 6.023, 12.032], [3.477, 5.662, 11.131], [5.148, 2.332, 8.859], [7.341, 6.294, 5.908], [0.371, 0.977, 8.723], [4.079, 2.63, 11.583], [2.248, 0.075, 10.402], [2.702, 7.331, 5.584], [9.688, 4.899, 7.57], [8.979, 2.593, 8.543], [5.714, 4.137, 5.491], [1.856, 5.624, 10.971], [3.916, 4.231, 11.764], [8.235, 5.101, 9.747], [9.943, 1.676, 7.592], [3.816, 6.928, 12.083], [5.21, 1.019, 7.872], [3.773, 9.633, 12.284], [9.935, 0.808, 24.701], [6.198, 0.912, 17.4], [5.525, 9.233, 15.974], [1.186, 3.201, 22.685], [2.938, 4.618, 23.167], [1.186, 1.956, 24.273], [8.192, 7.2, 24.276], [9.939, 6.007, 18.826], [6.438, 4.619, 23.166], [8.277, 3.215, 20.512], [2.657, 7.354, 16.332], [8.052, 8.136, 20.485], [4.369, 6.895, 18.843], [4.445, 8.047, 17.146], [8.073, 6.907, 18.798], [8.197, 8.45, 22.694], [7.948, 1.793, 15.669], [1.188, 5.729, 22.886], [9.939, 9.864, 23.179], [1.189, 8.45, 22.693], [0.952, 3.131, 20.64], [9.943, 7.14, 20.499], [9.942, 8.497, 24.656], [2.937, 8.498, 24.649], [8.187, 1.953, 24.271], [2.936, 3.251, 24.642], [2.876, 9.397, 17.556], [8.511, 3.123, 17.078], [9.936, 3.249, 24.647], [4.687, 0.48, 22.883], [10.052, 9.622, 21.08], [5.6, 5.891, 14.102], [6.319, 7.058, 20.585], [0.715, 9.4, 18.774], [4.621, 8.156, 20.563], [2.91, 5.438, 19.323], [4.689, 5.733, 22.878], [2.89, 6.915, 20.882], [6.435, 3.25, 24.637], [2.912, 3.995, 20.941], [2.935, 9.867, 23.176], [6.319, 0.308, 19.358], [2.942, 6.056, 24.695], [6.561, 4.369, 20.977], [8.189, 0.476, 22.887], [9.903, 4.406, 21.121], [2.761, 4.791, 17.271], [1.269, 1.424, 19.6], [2.937, 0.81, 24.698], [5.269, 3.44, 15.127], [1.185, 0.478, 22.888], [4.685, 3.206, 22.683], [6.437, 9.867, 23.175], [4.411, 1.379, 19.633], [6.439, 6.056, 24.694], [5.066, 9.259, 18.822], [8.193, 3.201, 22.685], [8.19, 5.729, 22.883], [9.908, 0.403, 19.524], [4.929, 3.09, 20.584], [4.686, 1.956, 24.267], [4.69, 7.202, 24.273], [9.938, 6.054, 24.699], [9.939, 4.616, 23.171], [9.754, 1.865, 20.926], [1.189, 7.201, 24.278], [6.683, 1.902, 20.53], [6.44, 8.498, 24.647], [2.885, 9.568, 20.788], [4.688, 8.455, 22.691], [6.435, 0.81, 24.696], [1.246, 8.243, 20.568], [7.754, 4.297, 14.947], [8.708, 4.372, 18.847], [6.785, 4.223, 17.316], [9.699, 8.812, 13.57], [9.26, 8.112, 15.285], [1.466, 7.013, 18.82], [5.658, 6.355, 16.753], [4.694, 4.402, 19.143], [2.841, 0.438, 18.874], [8.137, 9.771, 19.247], [0.534, 9.222, 15.948], [1.026, 4.501, 19.164], [8.214, 9.604, 16.113], [1.317, 8.269, 17.175], [1.803, 3.412, 16.606], [6.763, 0.096, 15.873], [2.424, 1.892, 17.315], [6.27, 0.623, 14.243], [6.315, 9.584, 21.061], [8.664, 1.81, 18.578], [2.138, 3.363, 14.943], [6.156, 4.874, 15.576], [10.434, 3.59, 16.704], [10.259, 7.034, 17.003], [7.02, 2.488, 13.898], [6.301, 5.75, 18.822]]}, "structure_after_r2SCAN": {"cell_angstrom": [10.5, 10.5, 30.0], "elements": "O O O Si O O Si O O Si Si Si O O Si Si O Si O Si O Si Si Si O O Si O Si O O O Si Si O O Si O O Si O O Si O O O O O O O O O O Si O Si Si O O Si O O O O O O O O Si O O O O O O O Hf Hf Hf Hf Hf Hf O Hf O Hf O O O O Hf O Hf O O O Hf O O Hf O O O O O O Hf Hf O O O O Hf Hf O O O O O O O O O O Hf O O O O O Hf Hf Hf Hf O Hf O Hf O O O O O Hf O O O O Sc O O O Sc O O O O W W W O O O O O W O O Sc Sc", "tags": "10010000100000111011110111110010001010000100001011110011000110000111010121122221211111121222112222112211111121212121211121222121221122221212122111111111111111111111111111", "positions_angstrom": [[1.17, 10.336, 12.783], [1.394, 6.51, 7.556], [8.62, 4.161, 5.299], [0.567, 6.615, 11.099], [8.257, 10.079, 8.838], [5.277, 7.773, 5.77], [3.845, 8.242, 6.338], [9.301, 0.424, 6.737], [5.025, 8.354, 10.293], [4.896, 7.31, 9.049], [1.675, 0.043, 8.924], [8.517, 4.153, 8.427], [9.757, 8.275, 7.47], [2.667, 0.768, 7.887], [8.231, 9.494, 10.371], [6.879, 1.607, 11.162], [5.534, 2.092, 12.083], [6.628, 7.547, 6.624], [4.26, 5.945, 9.71], [2.534, 0.157, 11.983], [3.995, 2.241, 9.994], [6.597, 6.759, 13.299], [4.367, 3.67, 6.341], [4.586, 8.295, 11.87], [9.671, 9.766, 11.079], [9.68, 6.032, 11.707], [8.277, 6.263, 10.881], [0.978, 7.952, 11.892], [2.022, 5.938, 6.173], [6.277, 7.185, 8.191], [8.015, 7.854, 10.45], [3.202, 4.806, 6.207], [3.911, 0.792, 6.877], [8.727, 9.536, 7.388], [6.544, 2.335, 9.725], [3.847, 7.892, 7.942], [0.053, 9.233, 12.352], [3.892, 2.138, 5.919], [4.679, 3.568, 7.931], [0.535, 7.675, 8.276], [0.061, 2.708, 6.467], [7.964, 2.17, 12.198], [7.195, 4.681, 5.969], [7.486, 8.92, 6.556], [1.434, 8.998, 8.52], [0.747, 5.16, 5.457], [7.681, 6.928, 14.46], [3.81, 9.864, 6.096], [0.042, 7.024, 9.633], [7.077, -0.015, 11.012], [5.877, 8.145, 12.848], [2.979, 1.679, 12.334], [7.202, 4.192, 7.507], [10.064, 4.243, 6.118], [7.095, 5.973, 11.961], [3.446, 5.638, 11.108], [5.148, 2.332, 8.859], [7.341, 6.294, 5.908], [0.371, 0.977, 8.723], [4.051, 2.601, 11.567], [2.227, 0.055, 10.41], [2.702, 7.331, 5.584], [9.688, 4.899, 7.57], [8.979, 2.593, 8.543], [5.714, 4.137, 5.491], [1.822, 5.606, 10.963], [3.884, 4.203, 11.736], [8.228, 5.091, 9.737], [9.943, 1.676, 7.592], [3.766, 6.898, 12.073], [5.21, 1.019, 7.872], [3.732, 9.596, 12.295], [9.712, 0.504, 24.641], [5.957, 0.658, 17.337], [5.301, 9.0, 15.874], [0.963, 2.898, 22.625], [2.715, 4.315, 23.106], [0.962, 1.652, 24.212], [7.968, 6.897, 24.216], [9.745, 5.763, 18.761], [6.215, 4.316, 23.105], [8.058, 2.948, 20.448], [2.447, 7.126, 16.247], [7.838, 7.856, 20.423], [4.148, 6.634, 18.77], [4.247, 7.813, 17.073], [7.87, 6.618, 18.751], [7.974, 8.146, 22.633], [7.738, 1.556, 15.658], [0.964, 5.425, 22.825], [9.715, 9.561, 23.119], [0.966, 8.147, 22.632], [0.733, 2.87, 20.576], [9.74, 6.871, 20.436], [9.718, 8.193, 24.595], [2.714, 8.195, 24.589], [7.964, 1.65, 24.211], [2.712, 2.948, 24.581], [2.685, 9.12, 17.555], [8.349, 2.88, 17.034], [9.713, 2.946, 24.586], [4.463, 0.177, 22.822], [9.837, 9.347, 21.02], [5.522, 5.732, 14.009], [6.095, 6.782, 20.515], [0.502, 9.152, 18.716], [4.404, 7.894, 20.489], [2.704, 5.171, 19.262], [4.466, 5.429, 22.818], [2.677, 6.642, 20.823], [6.212, 2.946, 24.576], [2.699, 3.713, 20.879], [2.712, 9.563, 23.115], [6.119, 0.039, 19.286], [2.719, 5.752, 24.634], [6.348, 4.087, 20.925], [7.966, 0.173, 22.826], [9.683, 4.127, 21.071], [2.55, 4.538, 17.216], [1.038, 1.185, 19.513], [2.714, 0.507, 24.637], [5.132, 3.293, 15.04], [0.962, 0.175, 22.828], [4.461, 2.903, 22.622], [6.213, 9.564, 23.114], [4.194, 1.096, 19.601], [6.216, 5.753, 24.633], [4.896, 8.977, 18.743], [7.97, 2.898, 22.624], [7.966, 5.426, 22.822], [9.687, 0.143, 19.472], [4.714, 2.811, 20.524], [4.462, 1.653, 24.206], [4.467, 6.899, 24.212], [9.714, 5.751, 24.638], [9.715, 4.313, 23.11], [9.532, 1.593, 20.867], [0.966, 6.898, 24.217], [6.47, 1.637, 20.445], [6.217, 8.195, 24.586], [2.672, 9.296, 20.735], [4.465, 8.151, 22.63], [6.211, 0.506, 24.635], [1.04, 7.981, 20.507], [7.642, 4.099, 14.888], [8.572, 4.086, 18.792], [6.65, 4.039, 17.236], [9.576, 8.808, 13.522], [9.135, 7.99, 15.192], [1.264, 6.76, 18.756], [5.469, 6.14, 16.685], [4.493, 4.135, 19.086], [2.618, 0.217, 18.794], [7.927, 9.492, 19.201], [0.393, 9.048, 15.903], [0.821, 4.261, 19.125], [7.994, 9.394, 16.044], [1.124, 8.028, 17.115], [1.651, 3.139, 16.516], [6.531, -0.129, 15.794], [2.292, 1.623, 17.228], [6.088, 0.449, 14.168], [6.092, 9.307, 20.998], [8.436, 1.531, 18.509], [2.011, 3.125, 14.859], [6.042, 4.706, 15.492], [10.286, 3.276, 16.635], [10.055, 6.845, 16.936], [6.942, 2.297, 13.874], [6.057, 5.514, 18.745]]}, "run_times": ["melt and quench of 2 cells with the learned potential PET-MAD, 64 runs (170 atoms): 4,254 to 5,451 s each on 4 vCPUs (AMD EPYC).", "r²SCAN relaxation, 128 runs (170 atoms): 150 to 1,060 s each on 16 vCPUs (AMD EPYC, Intel Xeon).", "HSE06 single point, 4 runs (170 atoms): 448 to 1,343 s each on 16 vCPUs (AMD EPYC, Intel Xeon)."]}